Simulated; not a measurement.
{"formula": "ZrAg2", "space_group": "P6/mmm", "property": "relaxed structure and formation energy", "method": {"name": "r²SCAN", "program": "dft", "known_error": "On alloys and other crystals with few anions or none in our tests, it missed measured formation enthalpies by 0.05 eV per atom and volumes by 1.5% on average. Its competing phases and elements may have used any of our builds. Put on one zero, their energies agreed within 0.13 meV per atom in nine of ten, but about one magnetic run in fifty ended in another state."}, "notes": ["A learned potential took the relaxation's first steps, and DFT finished it. No distortion of lower symmetry was looked for, except any that an order of spins or orbitals brings, so the crystal may be unstable against one.", "The hull is built from a list of measured and predicted phases of these elements, in the same method. Most of those were relaxed by a learned potential and then loosely by DFT, which in a few left the potential's cell as it was.", "In our tests the cohesive energies of 22 transition metals missed by 0.4 eV per atom on average, and a compound carries its elements' errors in proportion.", "The states at the Fermi level are averaged over about 0.1 eV.", "The formation energy is relative to ω-Zr (lower in r²SCAN than its usual form) and fcc Ag."], "structure": {"cell": {"a": 4.761, "c": 2.844}, "sites": [["Zr", "1a", 0, 0, 0], ["Ag", "2d", "1/3", "2/3", 0.5]], "relaxed_in": "r²SCAN", "before_relaxation": {"source": "a calculated one from the Alexandria database", "space_group": "P6/mmm", "cell": {"a": 4.799, "c": 2.874}, "sites": [["Zr", "1a", 0, 0, 0], ["Ag", "2d", "1/3", "2/3", 0.5]]}}, "values": {"formation_energy_eV_per_atom": -0.062, "energy_above_hull_meV_per_atom": 20, "cohesive_energy_eV_per_atom": 3.87, "band_gap_eV": 0.0, "states_at_fermi_level_per_eV_per_atom": 0.66, "unenhanced_sommerfeld_coefficient_mJ_per_K2_per_mol_of_atoms": 1.56, "density_g_per_cm3": 9.13, "volume_Å3_per_atom": 18.61, "magnetic_order": "none", "dimensions_of_bonding": 3, "is_polar": false, "nearest_neighbours_Å": {"Ag–Ag": 2.75, "Zr–Zr": 2.84}, "neighbours": {"Zr": "2 Zr at 2.84 Å and 12 Ag at 3.09 Å", "Ag": "5 Ag (3 at 2.75 and 2 at 2.84 Å) and 6 Zr at 3.09 Å"}, "lowest_mixture_of_other_formulas": [{"formula": "ZrAg", "space_group": "P4/nmm", "share_of_atoms": 0.667, "formation_energy_eV_per_atom": -0.123, "structure_is_from": "the Materials Project"}, {"formula": "Ag", "share_of_atoms": 0.333}], "energy_above_that_mixture_meV_per_atom": 20}, "notes_on_the_results": {"notes": ["Another structure of this formula, one from the Materials Project in space group I4/mmm, lies 17 meV per atom above the crystal.", "The relaxed crystal is itself among the listed phases, one from Alexandria.", "No lower state came from starting with parallel or opposed spins."]}, "run_times": {"relaxation_and_ground_state": ["The learned potential PET-MAD, first guess at the structure, which DFT may not use (3 atoms): 12 s on 4 vCPUs (AMD EPYC).", "r²SCAN single point, 8 runs: from 5 s (3 atoms, 768 k-points, light settings) to 25 s (6 atoms, 384 k-points, spin-polarised, light settings) on 4 vCPUs (AMD EPYC), summing to 98 s.", "r²SCAN relaxation (3 atoms, 832 k-points, 6 steps): 8 s on 4 vCPUs (AMD EPYC).", "r²SCAN relaxation (3 atoms, 4,508 k-points, 6 steps): 12 s on 16 vCPUs (AMD EPYC).", "r²SCAN single point with band energies (3 atoms, 896 k-points, bands at 306 k-points): 8 s on 4 vCPUs (AMD EPYC).", "Together these used 12 vCPU-minutes."]}}